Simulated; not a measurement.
{"formula": "Sc2MgCoC", "space_group": "P4/mmm", "property": "plasma frequency and Fermi velocity", "method": {"name": "r²SCAN", "program": "The DFT code and BoltzTraP2 26.3.1", "known_error": "In our tests on 28 metals, its plasma frequencies missed the measured ones by 13% in the median and were mostly too high, most of all in the magnets Fe and FeSn, at 1.7 and 2.6 times the measured."}, "notes": ["BoltzTraP2 interpolated the bands from 129 irreducible k-points. The sums over the Fermi surface are at 300 K, without spin–orbit coupling. The plasma frequency is Drude's, unscreened. All electrons are taken to have one mean free path λ, which isn't calculated. Correlations that make electrons heavier are left out.", "These are the figures of the magnetic order that is given, and can change much with that order.", "The remaining notes are on the crystal's structure and ground state.", "r²SCAN puts the magnetic metals Cr, Fe and Co too low in energy beside many of their compounds, so one that has been made can seem unstable, most of all where that element is among its competing phases.", "r²SCAN can give a metal moments that are too large, or that the real one lacks, and can choose the wrong order."], "structure": {"cell": {"a": 4.658, "c": 3.67}, "sites": [["Sc", "2e", 0, 0.5, 0.5], ["Mg", "1a", 0, 0, 0], ["Co", "1c", 0.5, 0.5, 0], ["C", "1d", 0.5, 0.5, 0.5]], "relaxed_in": "r²SCAN", "starting_structure": "a calculated one from the Alexandria database"}, "values": {"plasma_frequency_eV": 2.47, "rms_fermi_velocity_1e5_m_per_s": 3.19, "resistivity_times_mean_free_path_1e-16_ohm_m2": 28.0, "lowest_plasma_frequency_eV": 1.54, "highest_plasma_frequency_eV": 2.82, "resistivity_times_mean_free_path_along_best_axis_1e-16_ohm_m2": 21.8, "resistivity_times_mean_free_path_along_worst_axis_1e-16_ohm_m2": 65.6}, "ground_state": {"method": "r²SCAN", "program": "dft", "energy_above_hull_meV_per_atom": 127, "magnetic_order": "antiferromagnetic"}, "notes_on_the_results": {"notes": ["The plasma frequency is 2.82 eV in the ab plane and 1.54 along c, with a root mean square of 2.47. On their own k-mesh, these sums have 0.37 states per eV and atom at the Fermi level.", "The resistivity times λ is 21.8 × 10⁻¹⁶ Ω m² in the ab plane and 65.6 along c, with a harmonic mean of 28.0."]}, "run_times": {"this_property": ["r²SCAN single point with band energies, 3 runs (10 atoms, 576 k-points, spin-polarised): from 15 s (bands at 60 k-points) to 30 s (bands at 320 k-points) on 16 vCPUs (AMD EPYC), summing to 63 s.", "BoltzTraP2, band interpolation and Boltzmann transport, 2 runs (10 atoms, 14 bands): 4 s (60 irreducible k-points) and 5 s (129 irreducible k-points) on 4 vCPUs (Intel Xeon).", "Together these used 17 vCPU-minutes."]}}